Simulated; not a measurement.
{"material": "Pnma MoO₃(100) on Pnma GeSe(001)", "family": "junctions of semiconductors and insulators", "design": {"substrate": "GeSe", "film": "MoO3", "fit": 1}, "method": "One abrupt interface between two stoichiometric slabs in vacuum, at 0 K, with the film strained to the substrate. Indices are on the axes of each space group's standard setting. Each crystal was relaxed beforehand in r²SCAN+rVV10 in VASP. The learned potential PET-MAD ranked its faces and endings, and with D3 chose the arrangement, and but for magnetic metals and some other magnets set the film's thinning and inner displacements and each slab's far face, which DFT holds as they are. r²SCAN+rVV10 in our DFT code (PAW, 480 eV, dipole correction) relaxed up to 6 Å on each side of the interface, and the same atoms of each slab alone, for up to three pairs of endings. The values are those of the pair with the highest work of separation less the cost of its two cuts, which is the potential's less what the bare slabs gain in DFT. Band edges are those of the unstrained bulk crystals in HSE06, plus any spin–orbit shift from r²SCAN in VASP, lined up by the atoms' potentials in each slab's middle, and followed to the interface along any field there.", "check_against_measurements": {"summary": "The valence offsets were compared with published measurements on 103 pairs, whatever face was measured, and the conduction offsets on 40, many of them derived from measured gaps. They were 0.91 and 0.93 eV off (root mean square). Half of the valence offsets were within 0.38 eV, but 19 missed by over 1 eV, and the worst by 3.9 eV. Sorted afterwards, those with a face that is said to be made neutral by a partly filled plane, or with a warning of a field, did no better than predicting no change, and those with a gap of over 6 eV were about 1.2 eV off. The work and the dipole are unchecked. About a fifth of the library was added after this comparison: most of its magnets, ordered alloys and semimetals, every crystal of over 24 atoms, and those with Pr, Nd or a noble gas.", "properties": {"valence offset": {"bar": "missed, with a mean error in a change of 0.92 eV, against a bar of 0.35 and 1.76 for predicting no change", "least_change_taken_as_resolved": "0.95 eV"}, "conduction offset": {"bar": "missed, with a mean error in a change of 0.70 eV, against a bar of 0.35 and 1.42 for predicting no change", "least_change_taken_as_resolved": "0.95 eV"}}}, "warnings": ["Nothing tests how far the two crystals would react in time, or whether this interface could be grown. Other faces, endings or oxygen contents can give very different values."], "caution": "Some of these results are doubtful; see the notes after them.", "substrate": {"formula": "GeSe", "space_group": "Pnma", "lattice_lengths_A": [10.904, 3.785, 4.571], "face": "(001)", "cells_in_the_ending": 1, "outer_planes_before_relaxing": "Ge, Se₂ at 1.8 Å, Ge at 2.3 Å", "on_the_relaxed_bare_face": "each element's outermost atom lies at a depth of 0.0 Å for Ge and 1.3 Å for Se", "hse06_gap_eV": 1.33, "r2scan_rvv10_gap_without_spin_orbit_coupling_eV": 1.04, "spin_orbit_coupling_included": true, "bare_ionisation_energy_eV": 4.86, "bare_electron_affinity_eV": 3.53}, "film": {"formula": "MoO3", "space_group": "Pnma", "lattice_lengths_A": [13.616, 3.687, 3.901], "face": "(100)", "cells_in_the_ending": 1, "outer_planes_before_relaxing": "O, MoO at 1.8 Å, O at 2.2 Å", "on_the_relaxed_bare_face": "each element's outermost atom lies at a depth of 0.0 Å for O and 1.7 Å for Mo", "note": "The lattice lengths are the unstrained crystal's, and the bare levels the strained film's.", "hse06_gap_eV": 3.2, "r2scan_rvv10_gap_without_spin_orbit_coupling_eV": 2.25, "spin_orbit_coupling_included": true, "bare_ionisation_energy_eV": 9.52, "bare_electron_affinity_eV": 6.31}, "fit": "3 cells of MoO₃(100) on 1 of GeSe(001), with [001] along [010], in 41.3 Å² and 112 atoms; the film is strained by −1.4% and −3.0% in the plane and +2.4% along its normal", "values": {"valence_offset_eV": -2.67, "conduction_offset_eV": -0.79, "work_of_separation_J_per_m2": 0.34, "shortest_distance_across_A": 2.81, "interface_dipole_eV": 1.99, "alignment": "staggered (type II), with the lower conduction edge in MoO₃ and the higher valence edge in GeSe"}, "standard_errors": {}, "definitions": {"valence_offset_eV": "The film's valence edge less the substrate's.", "conduction_offset_eV": "The film's conduction edge less the substrate's.", "work_of_separation_J_per_m2": "The energy to part the interface into two relaxed slabs, with the film still strained.", "shortest_distance_across_A": "The shortest distance between an atom of the substrate and one of the film.", "interface_dipole_eV": "How far joining raises the film's levels against the substrate's, from where a common vacuum level puts them."}, "search": ["the learned potential PET-MAD, with D3's dispersion, relaxed 32 placings, and has a work of separation of 0.47 J/m² for this one", "GeSe ends, before relaxing and in one cell of its face, in Ge, Se₂ at 1.8 Å, Ge at 2.3 Å", "MoO₃ ends, before relaxing and in one cell of its face, in O, MoO at 1.8 Å, O at 2.2 Å"], "other_endings": [], "bonding": "shortest distance across 2.81 Å (O–Ge, the film's atom first); contacts within 1.17 times their covalent radii and 0.7 Å of both atoms' shortest: none", "structure": {"cell_A": [[3.785, 0.0, 0.0], [0.0, 10.904, 0.0], [0.0, 0.0, 60.48]], "symbols": "Ge Se Se Ge Ge Se Se Ge Ge Se Se Ge Ge Se Se Ge Ge Se Se Ge Ge Se Se Ge Ge Se Se Ge Ge Se Se Ge Ge Se Se Ge Ge Se Se Ge O Mo O O O O Mo O O Mo O O O O Mo O O Mo O O O O Mo O O Mo O O O O Mo O O Mo O O O O Mo O O Mo O O O O Mo O O Mo O O O O Mo O O Mo O O O O Mo O O Mo O O O O Mo O", "substrate_atoms": 40, "positions_from_the_learned_potential_A": [[2.84, 0.51, 7.72], [0.95, 1.53, 9.08], [2.84, 9.2, 9.01], [0.94, 4.1, 9.55], [0.94, 9.58, 10.68], [2.84, 3.81, 11.22], [0.95, 7.09, 11.3], [2.84, 1.29, 11.87], [2.84, 6.82, 13.0], [0.95, 1.61, 13.56], [2.84, 9.29, 13.66], [0.95, 4.11, 14.14], [0.95, 9.56, 15.36], [2.84, 3.84, 15.84], [0.95, 7.06, 15.95], [2.84, 1.34, 16.43], [2.84, 6.8, 17.65], [0.95, 1.61, 18.13], [2.84, 9.29, 18.23], [0.95, 4.11, 18.71], [0.95, 9.56, 19.93], [2.84, 3.84, 20.41], [0.95, 7.06, 20.52], [2.84, 1.34, 21.0], [2.84, 6.8, 22.22], [0.95, 1.61, 22.7], [2.84, 9.29, 22.8], [0.95, 4.11, 23.28], [0.95, 9.56, 24.5], [2.84, 3.84, 24.98], [0.95, 7.08, 25.02], [2.84, 1.35, 25.67], [2.84, 6.79, 26.75], [0.95, 1.61, 27.35], [2.84, 9.29, 27.37], [0.94, 4.12, 27.96], [0.95, 9.49, 29.1], [2.84, 3.77, 29.63], [0.94, 6.95, 29.32], [2.84, 6.06, 30.8], [1.17, 10.02, 52.76], [1.27, 10.02, 51.09], [3.01, 10.03, 50.82], [1.03, 0.94, 50.52], [1.08, 10.03, 48.62], [2.88, 0.94, 48.35], [0.83, 0.94, 48.07], [0.93, 0.95, 46.4], [2.83, 10.03, 45.77], [2.72, 10.02, 44.1], [0.98, 9.98, 43.82], [2.97, 0.92, 43.53], [2.95, 10.02, 41.66], [1.15, 0.97, 41.38], [3.19, 0.91, 41.1], [3.09, 0.9, 39.43], [1.2, 9.98, 38.8], [1.28, 9.99, 37.14], [3.02, 9.99, 36.81], [1.05, 0.9, 36.54], [1.08, 9.98, 34.55], [2.9, 0.91, 34.28], [0.87, 0.9, 34.0], [0.96, 0.89, 32.33], [1.17, 2.75, 52.76], [1.27, 2.75, 51.09], [3.01, 2.76, 50.82], [1.03, 4.58, 50.52], [1.08, 2.76, 48.62], [2.88, 4.58, 48.35], [0.83, 4.58, 48.07], [0.93, 4.58, 46.4], [2.83, 2.76, 45.77], [2.72, 2.76, 44.1], [0.98, 2.71, 43.82], [2.97, 4.56, 43.53], [2.95, 2.75, 41.66], [1.15, 4.6, 41.38], [3.19, 4.55, 41.1], [3.09, 4.53, 39.43], [1.2, 2.72, 38.8], [1.28, 2.71, 37.13], [3.02, 2.72, 36.81], [1.05, 4.53, 36.55], [1.08, 2.73, 34.55], [2.89, 4.54, 34.23], [0.85, 4.53, 34.0], [0.96, 4.53, 32.3], [1.17, 6.39, 52.76], [1.27, 6.39, 51.09], [3.01, 6.4, 50.82], [1.03, 8.21, 50.52], [1.08, 6.4, 48.62], [2.88, 8.21, 48.35], [0.83, 8.21, 48.07], [0.93, 8.22, 46.4], [2.83, 6.4, 45.77], [2.72, 6.39, 44.1], [0.98, 6.35, 43.82], [2.97, 8.19, 43.53], [2.95, 6.39, 41.66], [1.15, 8.24, 41.38], [3.19, 8.18, 41.1], [3.09, 8.17, 39.43], [1.2, 6.35, 38.8], [1.28, 6.35, 37.13], [3.02, 6.35, 36.81], [1.05, 8.17, 36.55], [1.08, 6.34, 34.54], [2.89, 8.16, 34.27], [0.85, 8.17, 34.01], [0.96, 8.19, 32.32]], "relaxed_positions_A": [[2.84, 0.51, 7.72], [0.95, 1.53, 9.08], [2.84, 9.2, 9.01], [0.94, 4.1, 9.55], [0.94, 9.58, 10.68], [2.84, 3.81, 11.22], [0.95, 7.09, 11.3], [2.84, 1.29, 11.87], [2.84, 6.82, 13.0], [0.95, 1.61, 13.56], [2.84, 9.29, 13.66], [0.95, 4.11, 14.14], [0.95, 9.56, 15.36], [2.84, 3.84, 15.84], [0.95, 7.06, 15.95], [2.84, 1.34, 16.43], [2.84, 6.8, 17.65], [0.95, 1.61, 18.13], [2.84, 9.29, 18.23], [0.95, 4.11, 18.71], [0.95, 9.56, 19.93], [2.84, 3.84, 20.41], [0.95, 7.06, 20.52], [2.84, 1.34, 21.0], [2.84, 6.8, 22.22], [0.95, 1.61, 22.7], [2.84, 9.29, 22.8], [0.95, 4.11, 23.28], [0.95, 9.56, 24.5], [2.84, 3.84, 24.98], [0.95, 7.09, 25.1], [2.84, 1.36, 25.71], [2.84, 6.8, 26.81], [0.95, 1.64, 27.4], [2.84, 9.32, 27.41], [0.95, 4.15, 27.99], [0.95, 9.49, 29.15], [2.84, 3.77, 29.67], [0.95, 6.93, 29.34], [2.84, 6.05, 30.84], [1.16, 10.06, 52.65], [1.26, 10.06, 50.99], [3.0, 10.06, 50.71], [1.02, 0.98, 50.42], [1.07, 10.06, 48.52], [2.87, 0.98, 48.25], [0.82, 0.98, 47.97], [0.92, 0.98, 46.3], [2.82, 10.07, 45.66], [2.71, 10.06, 44.0], [0.97, 10.02, 43.72], [2.96, 0.96, 43.43], [2.94, 10.05, 41.56], [1.13, 1.0, 41.27], [3.18, 0.94, 41.0], [3.08, 0.93, 39.33], [1.19, 10.02, 38.69], [1.3, 10.02, 37.03], [3.04, 10.02, 36.75], [1.05, 0.94, 36.47], [1.08, 10.02, 34.59], [2.91, 0.94, 34.25], [0.9, 0.93, 33.99], [0.98, 0.92, 32.32], [1.16, 2.79, 52.65], [1.26, 2.79, 50.99], [3.0, 2.8, 50.71], [1.02, 4.61, 50.42], [1.07, 2.79, 48.52], [2.87, 4.61, 48.25], [0.82, 4.61, 47.97], [0.92, 4.61, 46.3], [2.82, 2.8, 45.66], [2.71, 2.79, 44.0], [0.97, 2.75, 43.72], [2.96, 4.59, 43.43], [2.94, 2.78, 41.56], [1.13, 4.64, 41.27], [3.18, 4.58, 41.0], [3.08, 4.57, 39.33], [1.19, 2.75, 38.69], [1.3, 2.75, 37.03], [3.04, 2.76, 36.75], [1.05, 4.57, 36.45], [1.08, 2.75, 34.58], [2.9, 4.57, 34.25], [0.88, 4.57, 34.03], [0.98, 4.58, 32.34], [1.16, 6.42, 52.65], [1.26, 6.42, 50.99], [3.0, 6.43, 50.71], [1.02, 8.25, 50.42], [1.07, 6.43, 48.52], [2.87, 8.25, 48.25], [0.82, 8.25, 47.97], [0.92, 8.25, 46.3], [2.82, 6.43, 45.66], [2.71, 6.42, 44.0], [0.97, 6.38, 43.72], [2.96, 8.23, 43.43], [2.94, 6.42, 41.56], [1.13, 8.27, 41.27], [3.18, 8.21, 41.0], [3.08, 8.2, 39.33], [1.19, 6.38, 38.69], [1.3, 6.39, 37.03], [3.04, 6.38, 36.75], [1.05, 8.2, 36.46], [1.08, 6.38, 34.58], [2.91, 8.2, 34.26], [0.9, 8.22, 34.02], [0.98, 8.26, 32.34]], "largest_force_eV_per_A": 0.057}, "notes_on_the_results": {"warnings": ["The calculated cell of GeSe differs in shape from its measured one by over 5%, so the fit and the strains may not be the real crystal's."]}, "run_times": ["structure search with the learned potential PET-MAD and D3 (112 atoms): 330 s on 16 vCPUs (AMD EPYC).", "r²SCAN+rVV10 potentials and edges of a bulk crystal in our DFT code, 2 runs (8 to 16 atoms): 6 to 7 s each on 16 vCPUs (AMD EPYC).", "HSE06 band edges of a bulk crystal in our DFT code, 2 runs (8 to 16 atoms): 10 to 13 s each on 16 vCPUs (AMD EPYC, Intel Xeon).", "r²SCAN+rVV10 relaxation of a slab in our DFT code, 3 runs (40 to 112 atoms): 59 to 930 s each on 16 vCPUs (AMD EPYC).", "r²SCAN+rVV10 single point of a slab in our DFT code, 3 runs (40 to 112 atoms): 29 to 135 s each on 16 vCPUs (AMD EPYC)."]}